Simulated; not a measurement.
{"series": "P on Sb's site in different crystals, at a charge of 0, as a scatterer of heat", "what_changes": "the host, in order of its own conductivity", "about": "These values are gathered from the members' own records, and the series may have further members that aren't given here. A pair of members is compared in the methods that have both. The methods disagree on it if two put it in opposite orders, each by more than any stated margin, and it's otherwise too close to tell if one is within that margin. Signs are counted likewise. A percentage is null where the mean size is within the margin. Agreement between methods doesn't show that they're right.", "quantities": [{"quantity": "the thermal resistivity that 1e20 defects per cm³ add at 300 K, in m K/kW", "methods_and_checks": ["Each value is from VASP's force constants in that method, our T-matrix for one defect, and phono3py's Boltzmann equation, with our own sum over the three lowest branches. HSE06 and PBEsol take part of their force constants from r²SCAN, so the three aren't independent. Scattering by free carriers is left out, and for dopants that give them the measured added resistivity is typically four times r²SCAN's. For other impurities r²SCAN's is typically off by a factor of 1.6, either way. Both missed our pass mark of 1.5. Defects nearly always lower the conductivity, so the tally of signs says little here."]}, {"quantity": "the fall in the conductivity, as a mean over directions, at 300 K with 1e20 defects per cm³, in per cent", "methods_and_checks": ["Each value is from VASP's force constants in that method, our T-matrix for one defect, and phono3py's Boltzmann equation, with our own sum over the three lowest branches. HSE06 and PBEsol take part of their force constants from r²SCAN, so the three aren't independent. Scattering by free carriers is left out, and for dopants that give them the measured added resistivity is typically four times r²SCAN's. For other impurities r²SCAN's is typically off by a factor of 1.6, either way. Both missed our pass mark of 1.5. Defects nearly always lower the conductivity, so the tally of signs says little here."]}, {"quantity": "the guest's mean stiffness against being moved alone, as a change in per cent from that of the atom that it replaces", "methods_and_checks": ["Each value is from VASP's force constants in that method, our T-matrix for one defect, and phono3py's Boltzmann equation, with our own sum over the three lowest branches. HSE06 and PBEsol take part of their force constants from r²SCAN, so the three aren't independent. Scattering by free carriers is left out, and for dopants that give them the measured added resistivity is typically four times r²SCAN's. For other impurities r²SCAN's is typically off by a factor of 1.6, either way. Both missed our pass mark of 1.5."]}]}